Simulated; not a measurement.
{"formula": "Ca3Mg2Cu2As4", "space_group": "P-3m1", "property": "Seebeck coefficient against doping and temperature", "of": {"carriers": "holes"}, "method": {"name": "Boltzmann equation at a constant relaxation time, on HSE06's bands with spin–orbit coupling, as our own script fitted them to its levels and r²SCAN's", "program": "The DFT code and BoltzTraP2 26.3.1", "known_error": "In our tests on 16 doped crystals with gaps under 1 eV in r²SCAN, it missed 66 measured coefficients by 20 μV/K in the median, and nine in ten by under 70. Our checks add no k-points between the lines that a note describes, so a value can occasionally be off by several times what they show, above all where many bands cross near an edge, as in a supercell."}, "notes": ["Each mass is that of one parabolic band with as many holes and the same conductivity or Seebeck coefficient. Those are of the holes alone, and count the undoped crystal's own among them.", "While one sign of carrier conducts, the coefficient depends on how the relaxation time changes with energy, and not on its length. The second set of values has scattering in proportion to the density of states, which in doped crystals missed measurements by more, nearly always falling short, and sometimes had the wrong sign.", "Doping only moves the Fermi level in the static crystal's bands, which is crude at 10²¹ per cm³. Phonon drag and polarons are left out, and whether the crystal can be so doped or so heated isn't calculated."], "caution": "Some of these results are doubtful; see the notes after them.", "structure": {"cell": {"a": 4.235, "c": 15.069}, "sites": [["Ca", "1a", 0, 0, 0], ["Ca", "2c", 0, 0, 0.2604], ["Mg", "2d", "1/3", "2/3", 0.4369], ["Cu", "2d", "1/3", "2/3", 0.8689], ["As", "2d", "1/3", "2/3", 0.1302], ["As", "2d", "1/3", "2/3", 0.6195]], "relaxed_in": "r²SCAN", "starting_structure": "a calculated one, made by putting other elements into a structure from the Materials Project or the Crystallography Open Database and relaxing it with the learned potential PET-OMat"}, "values": {"net_doping_per_cm3": [1e+18, 1e+19, 1e+20, 1e+21], "seebeck_coefficient_microvolt_per_K": {"300 K": [371, 186, 73, null], "600 K": [479, 286, 122, null], "900 K": [440, 339, 158, null]}, "seebeck_coefficient_with_scattering_by_density_of_states_microvolt_per_K": {"300 K": [316, 134, 55, null], "600 K": [419, 229, 95, null], "900 K": [458, 290, 125, null]}, "seebeck_coefficient_by_axis_microvolt_per_K": {"a": {"300 K": [372, 186, 73, null], "600 K": [479, 287, 122, null], "900 K": [448, 339, 158, null]}, "c": {"300 K": [316, null, null, null], "600 K": [null, null, null, null], "900 K": [-301, null, null, null]}}, "conductivity_over_relaxation_time_1e18_per_ohm_m_s": {"300 K": [0.11, 1.0, 8.3, null], "600 K": [0.091, 0.89, 8.2, null], "900 K": [0.1, 0.85, 8.1, null]}, "conductivity_over_relaxation_time_by_axis_1e18_per_ohm_m_s": {"a": {"300 K": [0.16, 1.5, 12, null], "600 K": [0.14, 1.3, 12, null], "900 K": [0.15, 1.3, 12, null]}, "c": {"300 K": [0.0033, null, null, null], "600 K": [null, null, null, null], "900 K": [0.0032, null, null, null]}}, "undoped_seebeck_coefficient_microvolt_per_K": {"600 K": 120, "900 K": 97}, "undoped_seebeck_coefficient_with_scattering_by_density_of_states_microvolt_per_K": {"600 K": 608, "900 K": 438}, "undoped_seebeck_coefficient_by_axis_microvolt_per_K": {"a": {"600 K": 161, "900 K": 130}, "c": {"600 K": -839, "900 K": -672}}, "undoped_conductivity_over_relaxation_time_1e18_per_ohm_m_s": {"600 K": 0.0017, "900 K": 0.051}, "undoped_conductivity_over_relaxation_time_by_axis_1e18_per_ohm_m_s": {"a": {"600 K": 0.0025, "900 K": 0.073}, "c": {"600 K": 0.00021, "900 K": 0.0062}}, "undoped_carriers_of_each_sign_per_cm3": {"600 K": 1.1e+16, "900 K": 3.7e+17}, "fermi_level_below_the_valence_band_top_eV": {"300 K": [-0.05, 0.02, 0.16, null], "600 K": [-0.16, -0.03, 0.15, null], "900 K": [-0.28, -0.11, 0.12, null]}, "conductivity_mass_in_electron_masses": {"300 K": [0.26, 0.28, 0.34, null], "600 K": [0.31, 0.32, 0.34, null], "900 K": [0.33, 0.33, 0.35, null]}, "seebeck_mass_in_electron_masses": {"300 K": [0.38, 0.39, 0.54, null], "600 K": [0.45, 0.46, 0.49, null], "900 K": [0.46, 0.47, 0.47, null]}, "highest_power_factor_over_relaxation_time_1e10_W_per_m_K2_s": {"300 K": 4.6, "600 K": 12, "900 K": 20}, "doping_at_that_power_factor_per_cm3": {"300 K": 8e+19, "600 K": 8e+19, "900 K": 1e+20}, "seebeck_coefficient_at_that_power_factor_microvolt_per_K": {"300 K": 83, "600 K": 134, "900 K": 152}, "with_a_coefficient_of_at_least_100_microvolt_per_K": {"highest_power_factor_over_relaxation_time_1e10_W_per_m_K2_s": {"300 K": 4.3}, "doping_at_that_power_factor_per_cm3": {"300 K": 5e+19}, "seebeck_coefficient_at_that_power_factor_microvolt_per_K": {"300 K": 100}}, "gap_of_these_bands_eV": 0.87}, "ground_state": {"method": "r²SCAN", "program": "dft", "energy_above_hull_meV_per_atom": 10, "magnetic_order": "none"}, "notes_on_the_results": {"notes": ["The bands are r²SCAN's, corrected by a fit to HSE06's own levels at 49 k-points. Near the edges the fit misses a point that is left out of it by about 8 meV, on average.", "The bands have a gap of 0.87 eV, against a gap of 0.53 eV in r²SCAN with spin–orbit coupling.", "The sums count the calculated bands' states within 1.2 eV of the band edges, with BoltzTraP2's limit on the Fermi function's argument (fd._FD_XMAX) set to 60. For the second set, our script finds the mean squared velocity at each energy in bins of 0.005 meV, on up to eight randomly shifted k-meshes.", "BoltzTraP2 interpolated the bands from 1,730 k-points that symmetry leaves distinct, and misses further points near the edges by about 1 meV. The crystal's lattice planes lie up to 15.1 Å apart, so each k-point near a band edge was put on a line of 16 across the zone, at right angles to those planes. As a check, the sums were repeated with lines of half as many, and with a Fourier series that is smoother from one line to the next, each time with other random shifts. That changes the given tables of Seebeck coefficients and conductivities by 4% or less, with a coefficient's size taken as at least 86 μV/K and at most 500. The values along an axis are null wherever it conducts under 2% as well as the best, since the fit's errors of a few meV can exceed the bands' own dispersion along it.", "The undoped crystal's own electrons and holes change the coefficient by 10 μV/K or more up to 10¹⁸ per cm³ at 900 K, and the second set's often at heavier doping and lower temperature too. Those values hang on the gap, and on giving electrons and holes the same relaxation time.", "The undoped values hang on the gap, and the coefficient above all on the assumption that electrons and holes have the same relaxation time. At 600 K they hold only for a perfect crystal, since a real one's defects can outnumber so few carriers. At 300 K so few carriers cross the gap that they aren't given.", "A Seebeck coefficient is also null where the Fermi level would lie over 0.5 eV beyond the gap, which wasn't calculated.", "The values without an axis are for grains of all orientations side by side. It can conduct under 5% as well along c as it does at best, so the coefficient there is of little use, and a few carriers of the other sign can set it.", "The highest power factor is sought among the dopings of 10¹⁷ to 10²¹ per cm³ that give the coefficient the carriers' own sign, and leave the Fermi level within 0.5 eV of the gap. At 300 K its coefficient is under 100 μV/K in size, so the carriers' own conduction of heat would leave a poor thermoelectric.", "The remaining notes are on the crystal's structure and ground state.", "At its size, the gap in r²SCAN is typically 20 to 40% too narrow, by our tests, and can be under half the real one."]}, "run_times": {"this_property": ["r²SCAN+SOC single point with band energies, 9 runs (11 atoms, 98 k-points): from 8 s (bands at 7 k-points) to 57 s (bands at 59 k-points) on 16 vCPUs, summing to 4.1 min.", "Gaussian-process model of a hybrid's correction to the bands, 4 runs: 2 s each on 4 vCPUs (AMD EPYC), summing to 8 s.", "HSE06+SOC single point with band energies, 6 runs (11 atoms, 36 k-points, light settings): from 48 s to 3.0 min (both of those: bands at 6 k-points) on 32 vCPUs, summing to 12 min.", "r²SCAN+SOC single point with band energies, 15 runs (11 atoms, 98 k-points): from 32 s to 89 s (both of those: bands at 97 k-points) on 16 vCPUs (Intel Xeon), summing to 11 min.", "BoltzTraP2, band interpolation and Boltzmann transport, 3 runs (11 atoms, 8 bands): from 32 s (874 irreducible k-points) to 66 s (1,730 irreducible k-points) on 4 vCPUs (AMD EPYC), summing to 2.3 min.", "Together these used 10 vCPU-hours."]}}